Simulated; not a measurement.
{"formula": "Mg2SnGeP4", "space_group": "I-4", "property": "point defect", "of": {"defect": "Sn on Ge's site"}, "method": {"name": "HSE06 supercell at one k-point, with the atoms held where r²SCAN left them after a search in PBEsol, and corrected for its size", "program": "VASP 6.6.1, with our DFT code for the band gap and the permittivities, and pydefect 0.10.1 for the correction", "known_error": "This sort of defect wasn't checked systematically, but donors' levels deeper than 0.1 eV were 0.3 eV from measured ones on average, and anion vacancies' 0.5 eV."}, "notes": ["Charges from +2 to −2 were calculated, in a supercell of 48 atoms whose images lie 10.8 Å apart. There, at one mean-value k-point, away from Γ, VASP relaxed 16 defect structures with PBEsol, and then, with r²SCAN, the best at each charge that the defect held. A relaxation stops, often at its first step in the second functional, once it is predicted to gain under 4 meV more in the first or 8 meV in the second, and that gain is counted. One that runs out of steps may have up to 50 meV left. The size correction (after Kumagai and Oba) uses a static permittivity of 10.5 to 11.1 by axis.", "VASP then ran HSE06 on one of the defect's structures and on the perfect cell, with the atoms held. Those are the states that were stable in r²SCAN or might become so, and the hybrid hasn't tested any other charge. The valence-band top is the perfect cell's highest level, moved by r²SCAN's step from its k-point to the true top, and the gap of 2.3 eV is HSE06's by our DFT code. These values leave out spin–orbit coupling, which hardly changes the ground state's gap.", "An electron that might trap itself beside it wasn't sought. Only the nearest neighbours are listed, so longer bonds may be left out.", "The remaining notes are on the crystal's structure and ground state.", "The gap in r²SCAN is typically 20 to 30% too narrow, by our tests."], "values": {"host_band_gap_eV": 2.27, "stable_charges": [0], "transition_levels": []}, "structure": {"cell": {"a": 5.827, "c": 11.085}, "sites": [["Mg", "2a", 0, 0, 0], ["Mg", "2c", 0, 0.5, 0.25], ["Sn", "2b", 0, 0, 0.5], ["Ge", "2d", 0, 0.5, 0.75], ["P", "8g", 0.2329, 0.2652, 0.6309]], "relaxed_in": "r²SCAN", "starting_structure": "a calculated one from the Open Quantum Materials Database"}, "ground_state": {"method": "r²SCAN", "program": "our DFT code", "energy_above_hull_meV_per_atom": 7, "magnetic_order": "none"}, "notes_on_the_results": {"notes": ["The defect is neutral at every Fermi level, with no level found in the gap. No positive state was found to be stable in the gap. No negative state was found to be stable in the gap.", "Counting from the valence-band top, the study from r²SCAN's energies, in the same gap, has no level in the gap.", "At a charge of 0, it has 4 P at 2.50 Å, where Ge had 4 P at 2.34 Å."]}, "run_times": {"this_property": ["Our DFT code, r²SCAN single point (8 atoms, 4×4×4 k-mesh): 5 s on 4 vCPUs (Intel Xeon 6975P-C).", "Our DFT code, HSE06 single point with band energies (8 atoms, 4×4×4 k-mesh, bands at 2 k-points): 51 s on 16 vCPUs (AMD EPYC).", "Our DFT code, r²SCAN single point with band energies (8 atoms, 5×5×5 k-mesh, bands at 4 k-points): 8 s on 4 vCPUs (AMD EPYC).", "Our DFT code, r²SCAN DFPT Γ-point phonons, permittivity and Born charges with their ground state (8 atoms, 75 k-points, 7×7×7 k-mesh for the density and further k-points of its own for the field's response): 69 s on 4 vCPUs (AMD EPYC 9R45).", "pydefect, finite-size charge corrections, 17 runs: 2 to 4 s each on 4 vCPUs, summing to 36 s.", "Its runs, timed or not, include those on the perfect crystal, and the semilocal search for the defect's structures."]}}